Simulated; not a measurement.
{"fragment": "Cu(C2H5)", "formula": "CuC2H5", "face": "Cu(111)", "about": "Part of a network of reactions for the thermal atomic layer deposition of Cu on itself. The slab was cut from the crystal at rev-vdW-DF2's lattice (a = 3.608 Å), and is 6.2 Å thick, with its lowest 50% of atoms held. In rev-vdW-DF2's tests of this slab with Cl, CO and an adatom, a finer k-mesh than the energies' moved an energy of adsorption by up to 0.02 eV (1.4%), a wider cell (where the site was the same) by 0.03 eV (2.2%), and more held layers by 0.04 eV (3.0%), where the percentages are of those energies' mean size.", "method": "Plane-wave PAW DFT. rev-vdW-DF2 made the structures and vibrations, from starts that learned potentials proposed, and r²SCAN+rVV10, optB88-vdW and RPBE are single points on those structures. optB88-vdW is close kin to rev-vdW-DF2, so their agreement shows little, and RPBE has no dispersion, so it binds large fragments too weakly. A star marks what is adsorbed. Each fragment is alone in its cell on a clean face, where a film that grows is crowded and rough. Energies are electronic, with no zero-point energy unless they say so. The slab is Cu64, with its lowest 32 atoms held, in a cell of 0.90 nm² by 25 Å, with a dipole correction. Its k-mesh is 2×2 shifted for structures and 4×4 shifted for energies, which are extrapolated from a Gaussian smearing of 0.2 eV. Each energy had a search for lower electronic states. rev-vdW-DF2's also tested for a magnet, and the other methods have spin only where it found one. Free molecules and solids were relaxed in rev-vdW-DF2 too, in cells and meshes of their own, and each method has one cutoff for them and the slab. Atoms count as bonded within 1.22 times the sum of their covalent radii plus 0.1 Å, and hollows of different stacking aren't told apart. Wavenumbers are with the slab held still, so by the reduced mass the stretch of a bond to one of its atoms is too low, by up to about half where that atom is much the lighter.", "search": "The learned potential PET-MAD relaxed 112 starts, which were made by docking it at random sites. It then tried 64 changes to the lowest. Another learned potential relaxed 144 more starts. DFT relaxed 5 of the proposed structures.", "known_errors": ["Against 9 binding energies of H, O and small molecules on Ru, Rh and Ir, derived from measurements, the mean absolute error was 0.33 eV (29% of the mean size) in rev-vdW-DF2, 0.49 (43%) in r²SCAN+rVV10, 0.33 (29%) in optB88-vdW and 0.29 (25%) in RPBE. In rev-vdW-DF2, all of them were too strong. RPBE's error is mostly that of NH₃ and two alkanes, which it binds too weakly or not at all. In rev-vdW-DF2, 7 differences between them of over 0.2 eV (0.61 on average) were 25% off, and 100% had the right sign. So rev-vdW-DF2 missed our pass mark (0.2 eV and 25%, with differences under 50% off and 85% right in sign). Trends between faces are barely tested. No measured case had a halogen, a precursor or a large ligand, or was on Mo or a compound.", "In all 26 whole reactions that were checked against tabulated enthalpies (of metal halides, carbonyls and RuO₄), all four methods put the way from the gaseous precursor to the film too far uphill, by a mean 1.6 to 1.9 eV a molecule (47% to 57% of the mean size). Their spread doesn't show this error, and how it's shared among the steps is unknown.", "A random 75 early fragments were searched again, about three times as hard and from another seed. In rev-vdW-DF2 that found a state over 0.1 eV lower (3% of a mean formation energy) in 6 of them, by at most 0.8 eV. The larger ones among them had had about 50 to 65 starts on PET-MAD, where later ones have 112."], "formation_energy_eV": {"reaction": "Cu(solid) + 2 CH4(g) → Cu(C2H5)* + 1.5 H2(g)", "rev-vdW-DF2": 2.1, "r²SCAN+rVV10": 2.27, "optB88-vdW": 2.01, "RPBE": 2.45, "range": "0.44 eV, 20% of their mean size (0.26 eV without RPBE)", "signs": "agree"}, "in_rev-vdW-DF2": {"bonded": "Cu to 3 Cu", "bonds_to_the_slab_Å": {"Cu1–Cu(s)": [2.4, 2.41, 2.45]}, "own_bonds_Å": {"Cu1–C2": 1.94, "C2–H3": 1.1, "C2–H4": 1.1, "C2–C5": 1.52, "C5–H6": 1.11, "C5–H7": 1.1, "C5–H8": 1.1}, "bader_charge_e": 0.01, "bader_charges_e": {"Cu1": 0.18, "C2": -0.19, "H3": 0.0, "H4": 0.0, "C5": 0.04, "H6": -0.0, "H7": -0.01, "H8": -0.01}, "work_function_eV": {"clean": 5.02, "with_it": 4.8}, "d_band_centre_of_the_bonded_atoms_when_clean_eV": -2.44, "largest_move_of_a_slab_atom_Å": 0.04, "wavenumbers_cm-1": "12i 39 49 76 87 145 204 220 471 558 849 885 989 1076 1192 1349 1394 1429 1436 2893 2927 2964 2981 3004", "structure_Å": "Cu1 0.00 0.00 1.89; C2 -0.32 -0.66 3.68; H3 0.62 -1.18 3.94; H4 -0.39 0.27 4.26; C5 -1.54 -1.54 3.81; H6 -1.69 -1.85 4.87; H7 -2.46 -1.03 3.50; H8 -1.46 -2.46 3.22; Cu(s) -1.26 0.78 -0.01; Cu(s) 0.04 -1.47 -0.01; Cu(s) 1.33 0.78 -0.01"}, "run_times": ["a search for a fragment's poses with the learned potential PET-MAD (72 atoms): 404 s on 16 vCPUs (AMD EPYC).", "relaxations with a learned potential, and not DFT (72 atoms): 12 s on one shared H100.", "rev-vdW-DF2 relaxation of a slab, 6 runs (64 to 72 atoms): 33 to 433 s each on 16 vCPUs (AMD EPYC, Intel Xeon).", "rev-vdW-DF2 single point on a slab, with a search for lower electronic states, 3 runs (64 to 72 atoms): 22 to 676 s each on 16 vCPUs (AMD EPYC).", "r²SCAN+rVV10 single point on a slab, with a search for lower electronic states, 2 runs (64 to 72 atoms): 210 to 1,246 s each on 16 vCPUs (AMD EPYC, Intel Xeon).", "optB88-vdW single point on a slab, with a search for lower electronic states, 2 runs (64 to 72 atoms): 73 to 266 s each on 16 vCPUs (Intel Xeon).", "RPBE single point on a slab, with a search for lower electronic states, 2 runs (64 to 72 atoms): 50 to 185 s each on 16 vCPUs (AMD EPYC, Intel Xeon).", "rev-vdW-DF2 force constants of an adsorbate by finite differences in the DFT code, 2 runs (72 atoms): 355 to 1,393 s each on 16 vCPUs (Intel Xeon)."]}